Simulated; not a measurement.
{"formula": "Sr2GaO3Br", "space_group": "P4/nmm", "property": "Bader charges", "method": {"name": "r²SCAN+rVV10, with Bader's analysis of the density", "program": "our DFT code", "known_error": "In our tests on over 100 crystals, our DFT code's and VASP's mean charges of an element differed by 0.01 e in the median, and by about 0.3 e at most, in perchlorates, where our DFT code's match a calculation with all the electrons."}, "notes": ["A Bader charge is not an oxidation state: in a salt it's usually smaller, and in an alloy it also counts how the atoms share the space.", "Our own script averages the atoms' charges, and gives any maximum of the density on a bond between two like atoms of a non-metal or metalloid to those atoms.", "The remaining notes are on the crystal's structure and ground state.", "The gap in r²SCAN+rVV10 is typically 20 to 30% too narrow, by our tests."], "structure": {"origin_choice": 2, "cell": {"a": 3.88, "c": 15.373}, "sites": [["Sr", "2c", 0.25, 0.25, 0.0883], ["Sr", "2c", 0.25, 0.25, 0.321], ["Ga", "2c", 0.25, 0.25, 0.8084], ["O", "2c", 0.25, 0.25, 0.9299], ["O", "4f", 0.75, 0.25, 0.215], ["Br", "2c", 0.25, 0.25, 0.5863]], "relaxed_in": "r²SCAN+rVV10", "starting_structure": "a calculated one, made by putting other elements into a structure from the Materials Project or the Crystallography Open Database and relaxing it with the learned potential PET-OMat"}, "values": {"mean_charges_e": {"Sr": 1.58, "Ga": 1.9, "O": -1.43, "Br": -0.78}, "mean_basin_volumes_Å3": {"Sr": 16.4, "Ga": 7.7, "O": 13.8, "Br": 33.7}}, "ground_state": {"method": "r²SCAN+rVV10", "program": "our DFT code", "energy_above_hull_meV_per_atom": 0, "magnetic_order": "none"}, "run_times": {"this_property": ["Our DFT code, r²SCAN+rVV10 single point with Bader charges (14 atoms, 196 k-points): 30 s on 4 vCPUs (Intel Xeon)."]}}